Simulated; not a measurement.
{"material": "RhO₂ on AlN(000-1)", "family": "contacts to nitride semiconductors", "design": {"semiconductor": "AlN", "face": "(000-1)", "contact": "RhO2"}, "name": "RhO₂ on AlN(000-1)", "semiconductor": "AlN", "semiconductor_face": "(000-1)", "contact": "RhO2", "contact_structure": "relaxed from COD 1538934", "contact_space_group": "P4_2/mnm", "spin": "none, so any magnetic order is left out", "terminating_element": null, "segregated_element": null, "method": "Periodic cells of alternating semiconductor and contact, each with two interfaces and its own orientation of the contact, which takes the strain. The learned potential PET-MAD chose each cell's endings and arrangement. Our DFT code then relaxed all but the semiconductor's middle in r²SCAN (PAW, 480 eV). A barrier joins r²SCAN's Fermi level to the bulk's HSE06 band edges through the electrostatic potential in that middle, with spin–orbit coupling in the valence edge. It is the named face's, and the interface energy is the mean of that face's and the opposite one's. The interface energy is against the bulk semiconductor and the strained contact, whose strain energy is the learned potential's, at the chemical potentials given, and against the pure element for any added atoms. A relaxation has settled once its forces are under 0.12 eV/Å and the next step promises under 0.03 eV, or once they are under 0.35 eV/Å and two steps have gained under 0.03 eV.", "check_against_measurements": {"summary": "This method failed its comparison with measurements on such contacts. Against published electron barriers of 13 contacts on GaN and AlN, it was 1.16 eV off (root mean square), though studies of n-type and p-type layers differ by more than that among themselves. Within one study, the difference between two contacts was 1.00 eV off, which is worse than the 0.42 eV of predicting none. AlGaN₂, BN, most compounds and interface energies are unchecked. That comparison came before the search was made to favour stoichiometric faces, and a rerun of most of its cases was still worse than predicting none. The calculated gaps of GaN and AlN are 3.15 and 5.61 eV, against a measured 3.43 (Liu et al., MRS Proceedings) and 6.02 (Physical Review B 82, 075208, 2010). So these values are this method's, and aren't known to be a real contact's.", "properties": {}}, "notes": ["on this polar face the barrier is rough, as the potential's slope in the semiconductor's middle is followed in a straight line to the face", "every interface is clean and at 0 K; the search lets the outer 3 to 4 Å of each crystal mix, which for a reactive metal can take up most or all of the contact, as that may be only 11 Å thick", "the search is short and can miss the lowest arrangement, and the barriers have no image lowering or band bending", "the k-mesh is shifted to leave out the zone's centre, so states at a band's very edge aren't sampled; a negative barrier means that the Fermi level lies in the band, and its size is rough", "VASP supplied the band edges' small steps from the k-mesh to the true extrema, and the spin–orbit shift", "the search could add or remove outer atoms, so the element that meets the contact needn't be the one that usually ends this face"], "caution": "Some of these results are doubtful; see the notes after them.", "electron_barrier_eV": 2.94, "hole_barrier_eV": 2.67, "hse06_band_gap_eV": 5.61, "interface_energy_J_per_m2": -5.1, "values_are": "means over the cells", "cells_without_a_result": 0, "barrier_standard_error_eV": 0.27, "barrier_standard_error_is": "from the 0.27 eV by which such a contact's cells usually scatter", "chemical_potentials_against_the_elements_eV": {"Al": -1.63, "N": -1.63, "Rh": -1.43, "O": -0.71}, "cells": [{"contact_face": "(101)", "contact_strains_percent": [3.9, -1.2], "area_angstrom2": 50.1, "formula": "Al58N48O40Rh16", "electron_barrier_eV": 2.94, "hole_barrier_eV": 2.67, "interface_energy_J_per_m2": -5.1, "rough_electron_barrier_at_the_opposite_face_eV": 4.74, "k_mesh": [6, 4, 1], "largest_force_eV_per_angstrom": 0.082, "relaxation_settled": true, "thickest_mixed_layer_angstrom": 3.6, "contact_atoms": 56, "contact_atoms_over_3.6_angstrom_from_the_semiconductors": 10, "structure_from_the_learned_potential": {"lattice_angstrom": [[4.659, 2.69, 0.0], [-4.659, 8.069, 0.0], [-1.222, -3.96, 33.392]], "species": ["O", "O", "O", "O", "Rh", "Rh", "Rh", "Rh", "O", "Al", "O", "Al", "O", "O", "O", "O", "O", "O", "Al", "Al", "Al", "Al", "Al", "Al", "N", "N", "N", "N", "N", "N", "Al", "Al", "Al", "Al", "Al", "Al", "N", "N", "N", "N", "N", "N", "Al", "Al", "Al", "Al", "Al", "Al", "N", "N", "N", "N", "N", "N", "Al", "Al", "Al", "Al", "Al", "Al", "N", "N", "N", "N", "N", "N", "Al", "Al", "Al", "Al", "Al", "Al", "N", "N", "N", "N", "N", "N", "Al", "Al", "Al", "Al", "Al", "Al", "N", "N", "N", "N", "N", "N", "Al", "Al", "Al", "Al", "Al", "Al", "N", "N", "N", "N", "N", "N", "Al", "Al", "Al", "Al", "Al", "Al", "N", "N", "N", "N", "N", "N", "Al", "Al", "Al", "O", "O", "Al", "Al", "Al", "O", "O", "O", "O", "O", "O", "Al", "O", "O", "Rh", "Rh", "Rh", "Rh", "Al", "O", "O", "O", "O", "O", "O", "Rh", "Rh", "Rh", "Rh", "O", "O", "O", "O", "O", "O", "O", "O", "Rh", "Rh", "Rh", "Rh", "O", "O", "O", "O"], "cartesian_positions_angstrom": [[1.468, 1.158, -14.227], [1.076, 7.264, -14.197], [3.372, 3.236, -14.193], [-0.815, 5.094, -14.09], [-2.531, 6.059, -13.542], [1.123, 5.408, -13.482], [-0.216, 2.058, -13.5], [-1.261, 9.522, -13.494], [0.518, 9.53, -12.733], [-3.314, 8.349, -12.685], [0.752, 3.595, -12.655], [-0.887, 4.395, -12.37], [2.93, 5.457, -12.344], [-1.712, 7.759, -12.32], [0.13, 5.787, -11.806], [-2.421, 5.111, -11.824], [0.344, 1.307, -11.7], [3.007, 2.1, -11.624], [1.536, 2.54, -10.538], [-1.532, 8.098, -10.392], [4.442, 2.703, -10.374], [3.04, 5.334, -10.294], [-3.018, 5.41, -10.192], [0.069, 5.482, -10.073], [-0.028, 3.573, -9.825], [0.024, 8.956, -9.742], [-3.125, 8.867, -9.675], [2.972, 3.616, -9.646], [-1.51, 6.357, -9.592], [1.63, 6.318, -9.564], [0.003, 3.552, -7.853], [-0.008, 8.976, -7.822], [-3.116, 8.944, -7.822], [3.069, 3.581, -7.787], [-1.548, 6.317, -7.736], [1.591, 6.29, -7.708], [0.01, 5.357, -7.196], [4.639, 2.686, -7.185], [1.529, 2.672, -7.182], [-3.112, 5.405, -7.156], [-1.529, 2.683, -7.153], [-1.546, 8.097, -7.146], [1.548, 8.081, -5.271], [-1.552, 8.083, -5.271], [3.119, 5.374, -5.272], [0.002, 5.367, -5.29], [-0.004, -0.001, -5.294], [1.545, 2.684, -5.292], [-0.0, 8.972, -4.666], [1.546, 0.895, -4.674], [1.553, 6.275, -4.686], [-1.547, 6.277, -4.681], [3.1, 3.58, -4.679], [0.003, 3.585, -4.669], [0.0, 8.966, -2.781], [1.553, 0.897, -2.781], [1.553, 6.276, -2.781], [-1.553, 6.276, -2.781], [3.106, 3.586, -2.781], [0.0, 3.586, -2.781], [1.553, 8.069, -2.193], [-1.553, 8.069, -2.193], [3.106, 5.38, -2.193], [0.0, 5.38, -2.193], [0.0, 0.0, -2.193], [1.553, 2.69, -2.193], [1.553, 8.069, -0.294], [-1.553, 8.069, -0.294], [3.106, 5.38, -0.294], [0.0, 5.38, -0.294], [0.0, 0.0, -0.294], [1.553, 2.69, -0.294], [0.0, 8.966, 0.294], [1.553, 0.897, 0.294], [1.553, 6.276, 0.294], [-1.553, 6.276, 0.294], [3.106, 3.586, 0.294], [0.0, 3.586, 0.294], [0.0, 8.966, 2.193], [1.553, 0.897, 2.193], [1.553, 6.276, 2.193], [-1.553, 6.276, 2.193], [3.106, 3.586, 2.193], [0.0, 3.586, 2.193], [1.553, 8.069, 2.781], [-1.553, 8.069, 2.781], [3.106, 5.38, 2.781], [0.0, 5.38, 2.781], [0.0, 0.0, 2.781], [1.553, 2.69, 2.781], [1.564, 8.072, 4.684], [-1.55, 8.075, 4.672], [3.103, 5.375, 4.68], [0.012, 5.375, 4.675], [-0.011, 0.004, 4.674], [1.548, 2.687, 4.68], [0.002, 8.975, 5.256], [1.541, 0.894, 5.271], [1.559, 6.272, 5.28], [-1.529, 6.283, 5.253], [3.092, 3.584, 5.304], [-0.004, 3.577, 5.284], [0.011, 8.981, 7.144], [-0.019, 3.569, 7.179], [-1.501, 6.296, 7.141], [1.527, 0.875, 7.159], [1.569, 6.284, 7.183], [3.077, 3.583, 7.211], [-3.057, 5.423, 7.675], [0.028, 5.35, 7.783], [-1.55, 8.101, 7.728], [3.098, 5.38, 7.838], [4.627, 2.681, 7.806], [1.512, 2.646, 7.821], [-2.932, 5.489, 9.535], [0.14, 5.397, 9.682], [-1.494, 8.142, 9.605], [1.483, 6.515, 9.975], [-1.398, 6.368, 9.983], [2.964, 5.426, 9.751], [1.393, 2.538, 9.688], [-0.09, 10.622, 9.694], [0.142, 8.723, 10.008], [-0.178, 1.718, 10.165], [1.69, 4.196, 10.222], [2.952, 1.978, 10.287], [-0.798, 4.122, 10.555], [-3.119, 8.055, 10.288], [-0.793, 4.311, 12.319], [-0.367, 5.922, 12.915], [2.286, 6.401, 12.902], [1.856, 4.063, 12.423], [-2.872, 7.12, 12.088], [-1.301, 9.136, 12.223], [-0.131, 1.877, 12.369], [0.876, 7.246, 13.601], [1.869, 2.123, 12.877], [0.109, -0.271, 12.804], [-0.335, 2.11, 14.293], [-2.868, 6.175, 13.918], [1.59, 4.162, 14.302], [-0.665, 8.229, 13.918], [-1.972, 2.949, 14.923], [-4.399, 7.139, 14.838], [-1.062, 6.337, 14.842], [1.484, 2.347, 14.967], [0.932, 6.645, 15.351], [3.327, 2.581, 15.579], [-0.953, 4.522, 15.519], [1.439, 0.482, 15.517], [1.12, 3.019, 16.76], [-1.264, 7.06, 16.662], [-1.631, 2.395, 16.767], [-3.975, 6.445, 16.642], [-0.538, 3.935, 17.374], [-2.869, 7.933, 17.354], [0.617, 7.287, 17.293], [3.004, 3.221, 17.401], [-2.184, 4.773, 18.054], [0.208, 0.731, 18.068], [0.559, 5.466, 18.0], [2.857, 1.396, 18.052]]}, "structure_relaxed_in_r2scan": {"lattice_angstrom": [[4.659, 2.69, 0.0], [-4.659, 8.069, 0.0], [-1.218, -3.942, 33.411]], "species": ["O", "O", "O", "O", "Rh", "Rh", "Rh", "Rh", "O", "Al", "O", "Al", "O", "O", "O", "O", "O", "O", "Al", "Al", "Al", "Al", "Al", "Al", "N", "N", "N", "N", "N", "N", "Al", "Al", "Al", "Al", "Al", "Al", "N", "N", "N", "N", "N", "N", "Al", "Al", "Al", "Al", "Al", "Al", "N", "N", "N", "N", "N", "N", "Al", "Al", "Al", "Al", "Al", "Al", "N", "N", "N", "N", "N", "N", "Al", "Al", "Al", "Al", "Al", "Al", "N", "N", "N", "N", "N", "N", "Al", "Al", "Al", "Al", "Al", "Al", "N", "N", "N", "N", "N", "N", "Al", "Al", "Al", "Al", "Al", "Al", "N", "N", "N", "N", "N", "N", "Al", "Al", "Al", "Al", "Al", "Al", "N", "N", "N", "N", "N", "N", "Al", "Al", "Al", "O", "O", "Al", "Al", "Al", "O", "O", "O", "O", "O", "O", "Al", "O", "O", "Rh", "Rh", "Rh", "Rh", "Al", "O", "O", "O", "O", "O", "O", "Rh", "Rh", "Rh", "Rh", "O", "O", "O", "O", "O", "O", "O", "O", "Rh", "Rh", "Rh", "Rh", "O", "O", "O", "O"], "cartesian_positions_angstrom": [[1.472, 1.254, -14.213], [1.168, 7.298, -14.21], [3.495, 3.258, -14.242], [-0.829, 5.169, -14.072], [-2.533, 6.128, -13.51], [1.09, 5.461, -13.457], [-0.222, 2.126, -13.49], [-1.266, 9.585, -13.474], [0.516, 9.6, -12.709], [-3.317, 8.421, -12.674], [0.731, 3.66, -12.663], [-0.926, 4.439, -12.347], [2.915, 5.497, -12.354], [-1.709, 7.824, -12.334], [0.098, 5.825, -11.783], [-2.459, 5.147, -11.816], [0.348, 1.385, -11.695], [3.012, 2.197, -11.646], [1.55, 2.548, -10.5], [-1.526, 8.069, -10.339], [4.451, 2.711, -10.367], [3.058, 5.34, -10.246], [-3.026, 5.412, -10.162], [0.078, 5.488, -10.047], [-0.013, 3.587, -9.815], [0.017, 8.964, -9.739], [-3.12, 8.858, -9.683], [2.983, 3.618, -9.63], [-1.508, 6.344, -9.573], [1.639, 6.321, -9.556], [0.008, 3.56, -7.826], [-0.008, 8.979, -7.807], [-3.114, 8.942, -7.811], [3.074, 3.581, -7.766], [-1.547, 6.316, -7.713], [1.593, 6.293, -7.692], [0.014, 5.362, -7.191], [4.642, 2.689, -7.185], [1.532, 2.671, -7.184], [-3.111, 5.407, -7.155], [-1.526, 2.687, -7.152], [-1.546, 8.099, -7.147], [1.547, 8.083, -5.264], [-1.552, 8.086, -5.267], [3.12, 5.376, -5.266], [0.004, 5.369, -5.28], [-0.003, 0.0, -5.289], [1.546, 2.682, -5.288], [0.0, 8.974, -4.664], [1.546, 0.896, -4.672], [1.555, 6.278, -4.684], [-1.546, 6.279, -4.68], [3.101, 3.582, -4.678], [0.005, 3.587, -4.668], [0.0, 8.966, -2.781], [1.553, 0.897, -2.781], [1.553, 6.276, -2.781], [-1.553, 6.276, -2.781], [3.106, 3.586, -2.781], [0.0, 3.586, -2.781], [1.553, 8.069, -2.193], [-1.553, 8.069, -2.193], [3.106, 5.38, -2.193], [0.0, 5.38, -2.193], [0.0, 0.0, -2.193], [1.553, 2.69, -2.193], [1.553, 8.069, -0.294], [-1.553, 8.069, -0.294], [3.106, 5.38, -0.294], [0.0, 5.38, -0.294], [0.0, 0.0, -0.294], [1.553, 2.69, -0.294], [0.0, 8.966, 0.294], [1.553, 0.897, 0.294], [1.553, 6.276, 0.294], [-1.553, 6.276, 0.294], [3.106, 3.586, 0.294], [0.0, 3.586, 0.294], [0.0, 8.966, 2.193], [1.553, 0.897, 2.193], [1.553, 6.276, 2.193], [-1.553, 6.276, 2.193], [3.106, 3.586, 2.193], [0.0, 3.586, 2.193], [1.553, 8.069, 2.781], [-1.553, 8.069, 2.781], [3.106, 5.38, 2.781], [0.0, 5.38, 2.781], [0.0, 0.0, 2.781], [1.553, 2.69, 2.781], [1.564, 8.072, 4.68], [-1.551, 8.074, 4.671], [3.101, 5.374, 4.678], [0.011, 5.375, 4.672], [-0.013, 0.003, 4.673], [1.545, 2.686, 4.677], [0.004, 8.974, 5.257], [1.539, 0.894, 5.272], [1.559, 6.273, 5.28], [-1.528, 6.282, 5.252], [3.088, 3.584, 5.306], [-0.006, 3.577, 5.287], [0.013, 8.976, 7.144], [-0.02, 3.567, 7.181], [-1.499, 6.293, 7.136], [1.522, 0.874, 7.16], [1.572, 6.283, 7.18], [3.07, 3.582, 7.213], [-3.05, 5.419, 7.678], [0.032, 5.352, 7.78], [-1.552, 8.096, 7.718], [3.097, 5.38, 7.842], [4.619, 2.679, 7.797], [1.506, 2.644, 7.832], [-2.925, 5.492, 9.545], [0.143, 5.404, 9.685], [-1.489, 8.142, 9.601], [1.483, 6.52, 9.994], [-1.392, 6.378, 9.993], [2.961, 5.42, 9.765], [1.372, 2.534, 9.714], [-0.11, 10.613, 9.691], [0.142, 8.727, 9.973], [-0.193, 1.697, 10.189], [1.688, 4.196, 10.222], [2.937, 1.962, 10.294], [-0.791, 4.122, 10.533], [-3.126, 8.041, 10.239], [-0.777, 4.326, 12.303], [-0.319, 5.917, 12.951], [2.312, 6.453, 12.943], [1.909, 4.147, 12.444], [-2.899, 7.138, 12.047], [-1.318, 9.131, 12.23], [-0.157, 1.841, 12.427], [0.898, 7.302, 13.61], [1.884, 2.181, 12.898], [0.099, -0.236, 12.785], [-0.29, 2.375, 14.275], [-2.854, 6.235, 13.924], [1.688, 4.223, 14.318], [-0.656, 8.264, 13.926], [-1.969, 3.034, 14.974], [-4.39, 7.189, 14.83], [-1.039, 6.4, 14.844], [1.49, 2.443, 14.987], [0.942, 6.704, 15.387], [3.32, 2.594, 15.625], [-1.014, 4.621, 15.618], [1.381, 0.582, 15.552], [1.122, 3.143, 16.774], [-1.247, 7.222, 16.633], [-1.589, 2.451, 16.793], [-3.903, 6.504, 16.622], [-0.56, 4.02, 17.433], [-2.878, 8.016, 17.37], [0.61, 7.37, 17.32], [2.992, 3.285, 17.441], [-2.207, 4.791, 18.127], [0.183, 0.734, 18.125], [0.498, 5.565, 18.059], [2.758, 1.495, 18.119]]}}], "notes_on_the_results": {"known_limit": "This design's search didn't favour stoichiometric faces.", "notes": ["the chemical potentials given are in the middle of the range that the two crystals allow; the search could add or remove atoms at those, as if from a reservoir, and the interface energy includes what that gained; had the two crystals been their only source, with pure elements left over, the same cells would give about −1.6 J/m², or less if those elements reacted in turn", "in its cell the two crystals have mixed, so the interface isn't abrupt: the barrier there is that of the mixed layer found, and not of the contact's own crystal and face, and the interface energy includes the heat of that reaction, as far as this thin cell and short search let it go"]}, "run_times": ["structure search with the learned potential PET-MAD (162 atoms): 883 s on 16 vCPUs (AMD EPYC).", "r²SCAN relaxation in our DFT code (162 atoms): 603 s on 16 vCPUs (AMD EPYC).", "r²SCAN single point in our DFT code (162 atoms): 1,226 s on 16 vCPUs (AMD EPYC)."]}